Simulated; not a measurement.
{"formula": "LaNiO3", "space_group": "Pm-3m", "property": "orbital make-up of the electronic states", "method": {"name": "r²SCAN+U (U = 2.4 eV on Ni), with Löwdin's projections of the states", "program": "our DFT code", "known_error": "In our tests on eleven compounds of Cr to Ni, VASP's U, which acts on other orbitals than our DFT code's, gave the d states 1 to 9 points more of the valence edge, in one made the lowest empty state another band's, and moved the d states' centre up by up to 0.4 eV and the anion's p down by up to 0.6 in the five where those were compared, while another choice of orbitals often changes a share by 10 to 60% of itself."}, "notes": ["Our DFT code projects the states on free atoms' orbitals, made orthogonal by Löwdin's method, and our own script averages over energy, so counts and shares are approximate.", "A shell's centre is the mean energy of the middle 80% of its filled states, over all its element's atoms, and its marks are the means around their 10% and 90% points. Its count includes its share of the bonds, so a formally empty shell has one too.", "What a shell has below the lowest energy that is counted, as in the 2s bands of N, O and F, is left out, so its count can be short.", "Energies are from the Fermi level, and states are counted down to −12 eV. A shell may have gaps between its marks, so its centre is a mean and needn't be a level. Weight in a distant band can pull a mark far out, and the centre too.", "The U lowers the filled states of the shell that it acts on and raises the empty ones, so these figures depend on its size.", "Densities of states are of both spins, and are converged to about 5%, except beside narrow peaks and in dips. Those at the Fermi level are averaged over about 0.1 eV, so beside a steep edge they take in its tail.", "The rest of the states lies in shells that aren't named, such as most elements' outer s, or in no orbital, as between the atoms. Most metals' empty p shells aren't projected on, so their neighbours' counts and shares take in part of that weight.", "The d shell of La is wide enough to take in part of the neighbours' states, so its weight in the filled states and at the Fermi level can be too high.", "The f shell of La is empty in the free atom, so its count is mixed in from other states, and its weight in the filled states and at the Fermi level depends much on the projection.", "The remaining notes are on the crystal's structure and ground state.", "r²SCAN+U can choose the wrong magnetic order, or give one to a crystal that really has none."], "caution": "The crystal's structure or ground state is in some doubt; see the notes after the results.", "structure": {"cell": {"a": 3.83}, "sites": [["La", "1a", 0, 0, 0], ["Ni", "1b", 0.5, 0.5, 0.5], ["O", "3c", 0, 0.5, 0.5]], "relaxed_in": "r²SCAN+U (U = 2.4 eV on Ni)", "starting_structure": "a calculated one from the Open Quantum Materials Database"}, "values": {"filled_shells": {"La 5d": {"electrons_per_atom": 1.1, "centre_eV": -3.31, "lower_mark_eV": -5.7, "upper_mark_eV": -1.5}, "La 4f": {"electrons_per_atom": 0.2, "centre_eV": -2.34, "lower_mark_eV": -5.2, "upper_mark_eV": -1.2}, "Ni 3d": {"electrons_per_atom": 8.0, "centre_eV": -3.93, "lower_mark_eV": -6.1, "upper_mark_eV": -1.4}, "O 2p": {"electrons_per_atom": 4.9, "centre_eV": -3.07, "lower_mark_eV": -5.9, "upper_mark_eV": -1.2}}, "states_at_the_fermi_level_per_eV_per_atom": 0.11, "mean_states_per_eV_per_atom_in_ranges_from_the_fermi_level": {"−1.5 to 0 eV": 0.56, "−0.3 to 0 eV": 0.11, "0 to 0.3 eV": 0.1, "0 to 1.5 eV": 0.1}, "shares_at_the_fermi_level_percent": {"O 2p": 65, "Ni 3d": 29, "the rest": 5}, "states_at_the_fermi_level_per_eV_per_atom_of_its_element": {"La 5d": 0.002, "La 4f": 0.002, "Ni 3d": 0.15, "O 2p": 0.11}}, "ground_state": {"method": "r²SCAN+U", "program": "our DFT code", "energy_above_hull_meV_per_atom": 21, "magnetic_order": "ferromagnetic"}, "notes_on_the_results": {"notes": ["Within 1.5 eV of the Fermi level the density of states, per eV and atom and averaged over about 0.1 eV, is highest (1.61) at −1.40 eV. It stays above half of that from −2.48 to −1.02 eV, which reaches beyond those 1.5 eV. Within 1.5 eV of the Fermi level it is lowest (0.095) at +1.15 eV.", "The remaining notes are on the crystal's structure and ground state.", "The crystal lies 21 meV per atom above another structure of this formula, a measured one (COD 1000308) in space group R-3c.", "The Ni ions lie on a symmetry axis and, by a rough count from the net moment, may have their d level partly filled, and no run started from a Jahn–Teller distortion that alternates from ion to ion. So r²SCAN+U could have missed a gap that needs such a distortion, or an order of the orbitals or charges.", "The electrons with a U may settle in several states, and this is the lowest that a search found in this cell.", "The crystal comes out as a metal with its U, which suits insulators: a U favours moments, and an order of charges or orbitals that would open a gap can be missed."]}, "run_times": {"this_property": ["Our DFT code, r²SCAN+U single point with density of states (5 atoms, 9×9×9 k-mesh, 17×17×17 k-mesh for the density of states, spin-polarised): 22 s on 4 vCPUs (AMD EPYC)."]}}